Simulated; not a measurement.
{"formula": "SiC", "space_group": "P3m1", "property": "elastic stiffness", "method": {"name": "r²SCAN, from the stresses under strains of about 1% with the atoms relaxed, at 0 K", "program": "our DFT code", "known_error": "In our tests of r²SCAN on semiconductors and insulators without moments, the bulk modulus was typically 6% from the measured one (167 crystals), and the shear modulus 4%, mostly too high (57)."}, "notes": ["The constants are the independent ones, in Voigt's notation, with x along a and y in the plane of a and b.", "The first three moduli are a polycrystal's, as Hill's means of Reuss's and Voigt's bounds, and they give the sound speeds and the Debye temperature. The hydrostatic bulk modulus is a single crystal's, in the limit of zero pressure. The minimum conductivity is Cahill's estimate of what vibrations alone would carry in the same solid fully disordered, at high temperature, and isn't the crystal's.", "An elastically stable crystal can still have unstable vibrations.", "The remaining notes are on the crystal's structure and ground state.", "The gap in r²SCAN is typically 20 to 30% too narrow, by our tests."], "caution": "The crystal's structure or ground state is in some doubt; see the notes after the results.", "values": {"bulk_modulus_GPa": 228, "shear_modulus_GPa": 202, "young_modulus_GPa": 468, "poisson_ratio": 0.16, "elastically_stable": true, "elastic_constants_GPa": {"C11": 530, "C12": 103, "C13": 51.3, "C33": 575, "C44": 173, "C14": -33.5}, "density_g_per_cm3": 3.22, "hydrostatic_bulk_modulus_GPa": 228, "bulk_modulus_bounds_GPa": [228, 228], "shear_modulus_bounds_GPa": [197, 207], "universal_anisotropy_index": 0.26, "bulk_over_shear_modulus": 1.13, "young_moduli_along_x_y_z_GPa": [498, 498, 567], "linear_compressibilities_along_x_y_z_per_TPa": [1.46, 1.46, 1.48], "longitudinal_sound_speed_km_per_s": 12.4, "transverse_sound_speed_km_per_s": 7.92, "mean_sound_speed_km_per_s": 8.71, "debye_temperature_K": 1190, "minimum_lattice_thermal_conductivity_W_per_m_K": 3.3}, "measured": ["Measured on SiC (3C, F-43m): Debye temperature 1200 K.", "Measured on SiC (phase not stated): Poisson's ratio 0.19 (298 K).", "Measured on SiC (phase not stated): Poisson's ratio 0.17 (dense ceramic).", "Measured on SiC (α, P63mc): Poisson's ratio 0.19 (ceramic).", "Measured on SiC (α (6H), P63mc): Young's modulus 450 GPa.", "Measured on SiC (α, P63mc): Young's modulus 414 GPa (ceramic).", "Measured on SiC (hexagonal, P63mc): Young's modulus 480 GPa (293 K).", "Measured on SiC (phase not stated): bulk modulus 211 GPa.", "Measured on SiC (cubic, F-43m): bulk modulus 225 GPa.", "Measured on SiC (phase not stated): bulk modulus 224 GPa.", "Measured on SiC (phase not stated): density 3.21 g/cm³ (300 K).", "Measured on SiC (4H, P63mc): density 3.21 g/cm³.", "Measured on SiC (phase not stated): density 3180 kg/m³.", "Measured on SiC (phase not stated): longitudinal speed of sound 11.82 km/s (ceramic, 293 K, sintered).", "Measured on SiC (phase not stated): longitudinal speed of sound 12.18 km/s (ceramic, SiC-B grade, density 3.23 g/cm3).", "Measured on SiC (phase not stated): longitudinal speed of sound 12.021 km/s (ceramic, direct sintered, density 3.147 g/cm3, ultrasonic).", "Measured on SiC (phase not stated): shear modulus 187 GPa (ceramic).", "Measured on SiC (alpha, P63mc): shear modulus 180 GPa (ceramic, 298 K, sintered, nearly fully dense, B and C sintering aids).", "Measured on SiC (α, P63mc): shear modulus 197 GPa.", "Measured on SiC (phase not stated): transverse speed of sound 7700 m/s (ceramic, hot-pressed).", "Measured on SiC (phase not stated): transverse speed of sound 7.8 km/s (ceramic, armour-grade tile, density 3.154 g/cm3, ultrasonic).", "Measured on SiC (phase not stated): transverse speed of sound 7.54 km/s (ceramic, armour-grade tile, density 3.152 g/cm3, ultrasonic)."], "structure": {"cell": {"a": 3.078, "c": 12.593}, "sites": [["Si", "1a", 0, 0, 0], ["Si", "1a", 0, 0, 0.4005], ["Si", "1b", "1/3", "2/3", 0.2001], ["Si", "1b", "1/3", "2/3", 0.6005], ["Si", "1c", "2/3", "1/3", 0.8003], ["C", "1a", 0, 0, 0.15], ["C", "1a", 0, 0, 0.5509], ["C", "1b", "1/3", "2/3", 0.3505], ["C", "1b", "1/3", "2/3", 0.7505], ["C", "1c", "2/3", "1/3", 0.9503]], "relaxed_in": "r²SCAN", "starting_structure": "a calculated one from the Materials Project"}, "ground_state": {"method": "r²SCAN", "program": "our DFT code", "energy_above_hull_meV_per_atom": 0, "magnetic_order": "none"}, "notes_on_the_results": {"notes": ["The remaining notes are on the crystal's structure and ground state.", "Another structure of this formula is level with the crystal within the error of its estimate. The estimate rests on a stored DFT result in VASP's r²SCAN, shifted by a fit to the scale of our DFT code's r²SCAN. Only the shift depends on a structure that a learned potential relaxed."]}, "run_times": {"this_property": ["Our DFT code, r²SCAN relaxation in a fixed cell for the elastic constants, 4 runs (10 atoms, 225 k-points): from 9 s to 11 s (both of those: 4 steps) on 16 vCPUs (AMD EPYC), summing to 39 s."]}}